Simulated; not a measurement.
{"formula": "Ca2MnTiO6", "space_group": "P2_1/c", "property": "band gap and magnetic moments under pressure", "method": {"name": "r²SCAN+U (U = 1.7 eV on Mn and 1.4 eV on Ti), from cells of slightly less and more volume with the shape and atoms relaxed, at 0 K", "program": "dft", "known_error": "In our tests of r²SCAN on nine mostly stiff crystals without moments, the gap's dE/d ln V was on average 1.0 eV from the measured one and its dE/dP 7 meV per GPa, though a soft crystal's error per GPa can be many times that, and those tests say nothing of a magnet's slopes."}, "notes": ["The remaining notes are on the crystal's structure and ground state.", "In our tests on oxides, the gap in r²SCAN with a U missed measured ones by 0.5 eV on average, and was about as often too wide as too narrow.", "r²SCAN+U can choose the wrong magnetic order, or give one to a crystal that really has none."], "caution": "The crystal's structure or ground state is in some doubt; see the notes after the results.", "structure": {"cell": {"a": 5.31, "b": 5.363, "c": 9.209, "beta": 125.12}, "sites": [["Ca", "4e", 0.2421, 0.0378, 0.7495], ["Mn", "2a", 0, 0, 0], ["Ti", "2d", 0.5, 0, 0.5], ["O", "4e", 0.1715, 0.2159, 0.4635], ["O", "4e", 0.2472, 0.7094, 0.4631], ["O", "4e", 0.3167, 0.0146, 0.2464]], "relaxed_in": "r²SCAN+U (U = 1.7 eV on Mn and 1.4 eV on Ti)", "starting_structure": "a calculated one from the Materials Project"}, "values": {"gap_slope_with_pressure_meV_per_GPa": 31.3, "gap_slope_with_log_volume_eV": -6.08, "least_direct_gap_slope_with_log_volume_eV": -6.12, "log_moment_slope_with_log_volume": 0.45, "hydrostatic_bulk_modulus_GPa": 195}, "ground_state": {"method": "r²SCAN+U", "program": "dft", "energy_above_hull_meV_per_atom": 0, "band_gap_eV": 2.12, "magnetic_order": "antiferromagnetic"}, "notes_on_the_results": {"notes": ["With 2% less and more volume (steps of 0.02 in ln V), and the shape and atoms relaxed, in the same magnetic order, the pressure changes by +4.06 and −3.72 GPa, which is a bulk modulus of 195 GPa. Each 1% of volume changes a by 0.32%, b by 0.35% and c by 0.33%, and the angles too.", "The r²SCAN+U gap changes by +121 meV when squeezed and by −122 meV when stretched, so dE/d ln V is −6.08 eV and dE/dP is 31.3 meV per GPa.", "The least direct gap changes by +122 meV when squeezed and by −123 meV when stretched, so its dE/d ln V is −6.12 eV and its dE/dP is 31.5 meV per GPa.", "The integral of the spin density's size, which is 0.34 μB per atom, changes by −0.87% when squeezed and by +0.95% when stretched, so d ln m/d ln V is 0.45.", "The remaining notes are on the crystal's structure and ground state.", "In rougher runs, whose k-points may differ, another magnetic order has nearly the lowest one's energy, and a gap in r²SCAN+U that is about 0.4 eV wider."]}, "run_times": {"this_property": ["r²SCAN+U relaxation in a fixed cell, 7 runs (20 atoms, 200 k-points, spin-polarised): from 48 s (2 steps) to 85 s (4 steps) on 16 vCPUs (AMD EPYC), summing to 7.6 min.", "r²SCAN+U single point with band energies, 3 runs (20 atoms, 200 k-points, bands at 78 k-points, spin-polarised): 36 to 42 s each on 16 vCPUs (AMD EPYC), summing to 1.9 min.", "Together these used 2.5 vCPU-hours."]}}